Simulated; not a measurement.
{"formula": "AgHg2AsO4", "space_group": "Pbam", "property": "relaxed structure and formation energy", "method": {"name": "r²SCAN", "program": "dft", "known_error": "On oxides and halides in our tests, it missed measured formation enthalpies by 0.07 eV per atom and volumes by 1% on average. Its competing phases and elements may have used any of our builds. Put on one zero, their energies agreed within 0.13 meV per atom in nine of ten, but about one magnetic run in fifty ended in another state."}, "notes": ["A learned potential took the relaxation's first steps, and DFT finished it. No distortion of lower symmetry was looked for, except any that an order of spins or orbitals brings, so the crystal may be unstable against one.", "The values with spin–orbit coupling rest on a further run, with no atom moved. All the others leave it out.", "The hull is built from a list of measured and predicted phases of these elements, in the same method. Most of those were relaxed by a learned potential and then loosely by DFT, which in a few left the potential's cell as it was.", "In our tests the cohesive energies of 22 transition metals missed by 0.4 eV per atom on average, and a compound carries its elements' errors in proportion.", "A label such as O1 counts that element's sites, in the structure's order.", "Our list of phases has no other structure of this formula, so none was compared.", "r²SCAN puts Cu's and Ag's filled d levels too high, so such a compound's gap is typically 0.8 to 1.5 eV too narrow, and can close."], "values": {"formation_energy_eV_per_atom": -0.829, "energy_above_hull_meV_per_atom": 0, "cohesive_energy_eV_per_atom": 3.08, "band_gap_eV": 1.19, "gap_is_direct": true, "least_direct_gap_eV": 1.19, "density_g_per_cm3": 8.09, "volume_Å3_per_atom": 16.62, "magnetic_order": "none", "formation_energy_with_spin_orbit_eV_per_atom": -0.829, "band_gap_with_spin_orbit_eV": 1.21, "least_direct_gap_with_spin_orbit_eV": 1.21, "dimensions_of_bonding": 3, "is_polar": false, "nearest_neighbours_Å": {"As–O": 1.69, "Hg–O": 2.27, "Ag–O": 2.3}, "neighbours": {"Ag": "2 O at 2.30 Å (95° apart), 1 Ag at 2.83 Å and 4 Hg (2 at 2.84 and 2 at 2.93 Å)", "Hg": "3 O (1 at 2.27, 1 at 2.32 and 1 at 2.38 Å), 1 Hg at 2.64 Å and 2 Ag at 2.84 and 2.93 Å", "As": "4 O (2 at 1.69, 1 at 1.70 and 1 at 1.71 Å) [AsO₄ tetrahedron, angles 107 to 118°]", "O1": "1 As at 1.70 Å and 2 Hg at 2.32 Å", "O2": "1 As at 1.71 Å and 2 Hg at 2.27 Å", "O3": "1 As at 1.69 Å, 1 Ag at 2.30 Å and 1 Hg at 2.38 Å"}, "lowest_mixture_of_other_formulas": [{"formula": "Hg3AsO4", "space_group": "P2_1/c", "share_of_atoms": 0.444, "formation_energy_eV_per_atom": -0.821, "structure_is_from": "the Materials Project"}, {"formula": "Ag3HgAsO4", "space_group": "P1", "share_of_atoms": 0.375, "formation_energy_eV_per_atom": -0.725, "structure_is_from": "our own calculations"}, {"formula": "Hg3(AsO4)2", "space_group": "P2_1/c", "share_of_atoms": 0.181, "formation_energy_eV_per_atom": -0.946, "structure_is_from": "the Materials Project"}], "energy_above_that_mixture_meV_per_atom": -22}, "measured": ["Measured at an unlisted temperature: a = 8.725 Å, b = 9.621 Å and c = 6.243 Å (Zeitschrift für Naturforschung B 58, 1091, 2003; COD 7209308). The relaxed volume is 1.5% larger. In the measured cell, the relaxed fractional coordinates put every atom within 0.05 Å of its measured place.", "Measured: volume 16.38 Å³/atom (diffraction)."], "structure": {"cell": {"a": 8.778, "b": 9.621, "c": 6.3}, "sites": [["Ag", "4g", 0.0296, 0.1445, 0], ["Hg", "8i", 0.2414, 0.969, 0.2099], ["As", "4h", 0.0366, 0.7124, 0.5], ["O", "4h", 0.119, 0.8718, 0.5], ["O", "4h", 0.1722, 0.5847, 0.5], ["O", "8i", 0.0617, 0.3029, 0.2706]], "relaxed_in": "r²SCAN", "before_relaxation": {"source": "a measured one from the Crystallography Open Database", "space_group": "Pbam", "cell": {"a": 8.725, "b": 9.621, "c": 6.243}, "sites": [["Ag", "4g", 0.0299, 0.1458, 0], ["Hg", "8i", 0.2435, 0.9698, 0.2099], ["As", "4h", 0.0384, 0.7123, 0.5], ["O", "4h", 0.1173, 0.8725, 0.5], ["O", "4h", 0.1764, 0.5876, 0.5], ["O", "8i", 0.0602, 0.3059, 0.2686]]}}, "notes_on_the_results": {"notes": ["Through its 3 O, Hg shares an edge with 1 Hg, and corners with 3 As. Through its 4 O, As shares corners with 6 Hg. That count leaves out Ag.", "The formation energy is relative to fcc Ag, solid Hg, black As (not its usual form) and O₂ molecules.", "The relaxed crystal is itself among the listed phases, one from the Materials Project, and the Materials Project or the COD lists a sample in its space group.", "No lower state came from starting with parallel or opposed spins.", "The band gap is direct, at the zone-boundary point k = (0, 0, 0.5). Here k is in the reciprocal axes of the conventional cell."]}, "run_times": {"relaxation_and_ground_state": ["The learned potential PET-MAD, first guess at the structure, which DFT may not use (32 atoms): 13 s on 4 vCPUs (Intel Xeon).", "r²SCAN single point, 2 runs (32 atoms): 14 s (24 k-points, spin-polarised) and 15 s (72 k-points) on 16 vCPUs (AMD EPYC).", "r²SCAN single point, 3 runs (32 atoms, 12 k-points): from 16 s (light settings) to 35 s (spin-polarised, light settings) on 4 vCPUs (AMD EPYC), summing to 68 s.", "r²SCAN relaxation (32 atoms, 24 k-points, 6 steps): 15 s on 16 vCPUs (AMD EPYC).", "r²SCAN single point with band energies, 2 runs (32 atoms, 24 k-points): 15 s (bands at 15 k-points) and 28 s (bands at 57 k-points) on 16 vCPUs (AMD EPYC).", "r²SCAN+SOC single point with band energies (32 atoms, 12 k-points, bands at 10 k-points): 32 s on 16 vCPUs (AMD EPYC).", "Together these used 37 vCPU-minutes."]}}